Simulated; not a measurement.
{"formula": "Rb2Te", "space_group": "Fm-3m", "property": "lattice thermal conductivity", "of": {"temperature_K": 600}, "method": {"name": "the phonons' Boltzmann equation with three-phonon, four-phonon and isotope scattering, and wave-like tunnelling between branches, on forces from r²SCAN+rVV10", "program": "The DFT code, phono3py 4.13 and FourPhonon 1.3, with our own scripts for the force constants", "known_error": "In our tests near 300 K, some in PBEsol, crystals that were too anharmonic for this method or had imaginary modes came out at 0.3 to 4 times the measured value."}, "notes": ["Wavevectors q are in the reciprocal axes of the conventional cell.", "The values leave out spin–orbit coupling.", "The remaining notes are on the crystal's structure and ground state.", "A real form can lie above another if it is made at high pressure or temperature. DFT can also misrank two forms, as r²SCAN puts rutile above anatase, and hcp Co above bcc.", "The gap in r²SCAN+rVV10 is typically 20 to 30% too narrow, by our tests.", "With spin–orbit coupling a gap in r²SCAN+rVV10 is usually too narrow, so it needn't be nearer the real one than the gap without."], "caution": "Some of these results are doubtful; see the notes after them.", "values": {"conductivity_W_per_m_K": null}, "structure": {"cell": {"a": 8.476}, "sites": [["Rb", "8c", 0.25, 0.25, 0.25], ["Te", "4a", 0, 0, 0]], "relaxed_in": "r²SCAN+rVV10", "starting_structure": "a calculated one from the Materials Project"}, "ground_state": {"method": "r²SCAN+rVV10", "program": "dft", "energy_above_hull_meV_per_atom": 8, "magnetic_order": "none"}, "notes_on_the_results": {"notes": ["The conductivity isn't settled, since in displacements as large as thermal motion's at 600 K the cubic forces are 43.2% of the harmonic ones, and we trust force constants of the lattice at rest only up to 30%. Its phonons' widths are on average 6.3% of their frequencies. The fitted force constants give no imaginary phonon.", "The solution itself came to 0.96 W/(m K), as a mean over directions. That and the figures below may be far off, and count as no values. In our tests, crystals that were too anharmonic mostly came out at 0.4 to 0.9 times their measured conductivities, but CuI at 4 times. The force constants were fitted to the forces in 70 randomly displaced supercells, with Born charges found by perturbation theory with r²SCAN.", "The heat capacity is 0.81 MJ/(m³ K). In displacements as large as classical thermal motion's, the cubic forces are 43% of the harmonic ones. The strongest bonds set that figure, which says little of a loosely held atom. Over all the modes, most of which carry little heat, the phonons' widths are on average 6.3% of their frequencies, and would be 3.3% without four-phonon scattering. Four-phonon collisions make 26% of the scattering of those that carry the heat.", "Half of the heat is carried by phonons below 30 cm⁻¹, and nine tenths below 63, in a spectrum that reaches 113. Half is carried by free paths of over 8.1 nm, in modes that hold 4.1% of the heat capacity. Half is carried by phonons that are faster than 1.3 km/s, and half by those that live longer than 5.3 ps. These medians follow whichever modes still carry the heat, so more scattering can raise them.", "By frequency, in steps of 10 cm⁻¹ from zero, the shares of the heat are 17, 19, 15, 15, 14, 7, 7 and 3%, with 3% above 80. By branch, counted from the lowest at each wavevector, the first 6 carry 30, 31, 27, 3, 4 and 3%, and the other 3 together 3%.", "These are the 8 modes with the largest shares of the heat on this mesh of 4,913 wavevectors, each with its number of equivalent wavevectors, its frequency, speed and lifetime, and their joint share: branch 2 at q = (2/17, 2/17, 0), ×12, 9 cm⁻¹, 1.3 km/s, 210 ps, 3.6%; branch 2 at q = (1/17, 1/17, 1/17), ×8, 5 cm⁻¹, 1.3 km/s, 210 ps, 3.1%; branch 1 at q = (1/17, 1/17, 1/17), ×8, 5 cm⁻¹, 1.3 km/s, 210 ps, 3.1%; branch 3 at q = (1/17, 1/17, 1/17), ×8, 10 cm⁻¹, 2.5 km/s, 50 ps, 2.8%; branch 3 at q = (2/17, 0, 0), ×6, 12 cm⁻¹, 2.5 km/s, 66 ps, 2.6%; branch 2 at q = (3/17, 3/17, 1/17), ×24, 13 cm⁻¹, 1.2 km/s, 72 ps, 1.9%; branch 3 at q = (3/17, 1/17, 1/17), ×24, 19 cm⁻¹, 2.5 km/s, 14 ps, 1.7%; branch 2 at q = (3/17, 1/17, 1/17), ×24, 10 cm⁻¹, 1.3 km/s, 44 ps, 1.5%. The modes nearest Γ also stand for the longer waves that the mesh misses, so their shares, and those of the lowest frequencies, depend on the mesh. The four-phonon rates are sampled at random, so the lifetime and share of a mode that is scattered mostly that way can be far off.", "It would be 46% higher without four-phonon scattering, the same with one isotope of each element, and 4% lower by relaxation times, which treat every collision as resisting the flow. Tunnelling between modes gives 7% of it, or 0.07 W/(m K), which is left out of the shares of the heat above. Our own correction for the longest sound waves, which phono3py's mesh samples poorly, gives 7% of the conductivity. In grains of 100 nm, whose walls scatter every phonon, it is 0.77 W/(m K), or 80% as much. That includes 0.07 W/(m K) of tunnelling, which was calculated again with the walls' scattering added to the modes' widths. Of the heat in those grains, tunnelling aside, half is carried below 36 cm⁻¹ and nine tenths below 65, and the lowest three branches carry 84%. Tunnelling isn't calculated again for the mean values without four-phonon scattering and with one isotope of each element, but is held at 0.07 W/(m K).", "By the fitted force constants, the lowest optical mode at Γ is 74 cm⁻¹, with 100% of its kinetic energy on Rb; and the lowest mode of the waves that double the cell, at L, is 30 cm⁻¹, moving the atoms mostly across the wavevector, with 50% of its kinetic energy on Te and 50% on Rb. Under 40 cm⁻¹ the fit can be off by tens of cm⁻¹, and can hide a weak instability. A mode can be low because its atoms are heavy, so these shares needn't show which atom is held most loosely.", "At 600 K its phonons are strongly damped. Heat then also shifts their frequencies, which is left out, and can change the value by a third or more.", "A separate calculation of its harmonic spectrum, by frozen waves, found no imaginary mode at its own wavevectors.", "The remaining notes are on the crystal's structure and ground state.", "The crystal lies 8 meV per atom above another structure of this formula, one from the Materials Project in space group Pnma."]}, "run_times": {"this_property": ["Drawing of randomly displaced supercells: 1 s on 4 vCPUs (AMD EPYC).", "r²SCAN+rVV10 single point, 42 runs: from 6 s (30 atoms, 4 k-points) to 23 s (30 atoms, 18 k-points) on 16 vCPUs (AMD EPYC), summing to 7.9 min.", "r²SCAN+rVV10 single point, 32 runs: from 14 s (18 atoms, 6 k-points) to 28 s (24 atoms, 6 k-points) on 4 vCPUs (AMD EPYC), summing to 11 min.", "r²SCAN DFPT permittivity and Born charges with their ground state (3 atoms, 5×5×5 k-mesh, further k-points of its own for the field's response): 11 s on 4 vCPUs (AMD EPYC).", "phono3py and FourPhonon, phonon Boltzmann transport with three-phonon scattering and randomly sampled four-phonon processes, after a fit of force constants to given forces (3 atoms, 4,913 three-phonon q-points): 85 s on 16 vCPUs (AMD EPYC).", "Together these used 3.2 vCPU-hours."]}}